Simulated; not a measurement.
{"formula": "Sr3PtI3", "space_group": "P2_1/m", "property": "electric field gradients and quadrupole couplings", "method": {"name": "r²SCAN+rVV10", "program": "dft", "known_error": "These runs use the DFT code's usual PAW data, as the ground state did."}, "notes": ["The gradients are for atoms at rest. Vzz is the tensor's principal value of largest size. A coupling is the size of eQVzz/h, for the isotope's tabulated quadrupole moment Q (Stone, IAEA, INDC(NDS)-0833, 2021). A site's number counts its element's sites in the structure's order.", "Spin–orbit coupling is left out, which can move the gradients at and beside Pt and I. In our tests it moved some heavy elements' by next to nothing, and Bi's in Bi₂Se₃ by over half.", "The gradients are those of the magnetic state, whose order, uneven filling of the orbitals or slight distortion can give a site a gradient or an asymmetry that the structure's symmetry forbids. Where it makes a site's atoms differ, the largest is given. An NQR line leaves out the hyperfine field of that order, which would split it.", "The remaining notes are on the crystal's structure and ground state.", "Without a U, r²SCAN+rVV10 can turn an insulating oxide or halide with moments into a metal."], "caution": "Some of these results are doubtful; see the notes after them.", "values": {"sites": {"Sr1": {"Vzz_1e21_V_per_m2": -2.14, "asymmetry": 0.1, "isotope": "87Sr", "quadrupole_coupling_size_MHz": 15.8, "highest_NQR_line_MHz": 2.62}, "Sr2": {"Vzz_1e21_V_per_m2": 0.64, "asymmetry": 0.57, "isotope": "87Sr", "quadrupole_coupling_size_MHz": 4.69, "highest_NQR_line_MHz": 0.761}, "Sr3": {"Vzz_1e21_V_per_m2": -0.91, "asymmetry": 0.2, "isotope": "87Sr", "quadrupole_coupling_size_MHz": 6.73, "highest_NQR_line_MHz": 1.12}, "Pt": {"Vzz_1e21_V_per_m2": null}, "I1": {"Vzz_1e21_V_per_m2": 6.96, "asymmetry": 0.31, "Vzz_axis": "towards a neighbouring Sr", "isotope": "127I", "quadrupole_coupling_size_MHz": 116, "highest_NQR_line_MHz": 34.1}, "I2": {"Vzz_1e21_V_per_m2": -8.04, "asymmetry": 0.57, "Vzz_axis": "at 20° to its shortest bond (to Sr)", "isotope": "127I", "quadrupole_coupling_size_MHz": 134, "highest_NQR_line_MHz": 38.0}, "I3": {"Vzz_1e21_V_per_m2": 3.55, "asymmetry": 0.33, "Vzz_axis": "at 45° to its shortest bond (to Sr)", "isotope": "127I", "quadrupole_coupling_size_MHz": 59.0, "highest_NQR_line_MHz": 17.3}}}, "structure": {"cell": {"a": 9.284, "b": 4.505, "c": 12.834, "beta": 92.85}, "sites": [["Sr", "2e", 0.1012, 0.25, 0.3886], ["Sr", "2e", 0.1351, 0.25, 0.8598], ["Sr", "2e", 0.6645, 0.25, 0.3699], ["Pt", "2e", 0.1192, 0.25, 0.6255], ["I", "2e", 0.1278, 0.25, 0.1238], ["I", "2e", 0.6139, 0.25, 0.6301], ["I", "2e", 0.6136, 0.25, 0.116]], "relaxed_in": "r²SCAN+rVV10", "starting_structure": "a calculated one from the Alexandria database"}, "ground_state": {"method": "r²SCAN+rVV10", "program": "dft", "energy_above_hull_meV_per_atom": 26, "magnetic_order": "ferromagnetic", "kind_of_order_is_decided_in_this_method": false}, "notes_on_the_results": {"notes": ["In 10²¹ V/m², Vzz comes out as +9.5 (asymmetry 0.38) at Pt. That isn't given as a value, since it's what is left of large parts that cancel, on which our codes have disagreed.", "By Löwdin's projections in the DFT code, I1's p orbital along the axis of Vzz holds 1.74 electrons, and the two across it 1.79 each on average; I2's p orbital along the axis of Vzz holds 1.80 electrons, and the two across it 1.75 each on average; I3's p orbital along the axis of Vzz holds 1.77 electrons, and the two across it 1.78 each on average. These counts move charge from anions to cations, so they compare only between sites with like neighbours, and to about 0.03 electron. In our tests an imbalance of under 0.2 electron followed the gradient poorly.", "At Sr1, Sr2 and Sr3, a coarser mesh of k-points may change the gradient by up to a quarter, or by 0.04 × 10²¹ V/m² where it is small.", "The remaining notes are on the crystal's structure and ground state.", "The magnetic order is undecided, since a rougher run with opposed spins, which are slight within the atomic spheres, ended near or below parallel spins and wasn't followed up. DFT often gives a metal weak moments that the real one lacks, so this one's may not be real."]}, "run_times": {"this_property": ["r²SCAN+rVV10 single point with electric field gradients (14 atoms, 336 k-points, spin-polarised): 4.2 min on 16 vCPUs (Intel Xeon).", "r²SCAN+rVV10 single point with electric field gradients on a coarser k-mesh as a check (14 atoms, 168 k-points, spin-polarised): 1.8 min on 16 vCPUs (Intel Xeon).", "r²SCAN+rVV10 single point (14 atoms, 168 k-points, spin-polarised): 14 min on 16 vCPUs (Intel Xeon).", "Together these used 5.4 vCPU-hours."]}}